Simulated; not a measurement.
{"formula": "CaSnF6", "space_group": "R-3", "property": "point defect", "of": {"defect": "F vacancy"}, "method": {"name": "HSE06 supercell at one k-point, with the atoms held where r²SCAN left them after a search in PBEsol, and corrected for its size", "program": "VASP 6.6.1, with our DFT code for the band gap and the permittivities, and pydefect 0.10.1 for the correction", "known_error": "Seven anion vacancies' levels were 0.5 eV from measured ones on average."}, "notes": ["Charges from +1 to −1 were calculated, in a supercell of 48 atoms whose images lie 10.0 Å apart. There, at one mean-value k-point, away from Γ, VASP relaxed seven defect structures with PBEsol, and then, with r²SCAN, the best at each charge that the defect held. A relaxation stops, often at its first step in the second functional, once it is predicted to gain under 4 meV more in the first or 8 meV in the second, and that gain is counted. One that runs out of steps may have up to 50 meV left. The size correction (after Kumagai and Oba) uses a static permittivity of 4.6 to 4.9 by axis.", "VASP then ran HSE06 on three of the defect's structures and on the perfect cell, with the atoms held. Those are the states that were stable in r²SCAN or might become so, and the hybrid hasn't tested any other charge. The valence-band top is the perfect cell's highest level, moved by r²SCAN's step from its k-point to the true top, and the gap of 8.1 eV is HSE06's by our DFT code. These values leave out spin–orbit coupling, which hardly changes the ground state's gap.", "The remaining notes are on the crystal's structure and ground state.", "The gap of a halide in r²SCAN is typically 25 to 35% too narrow, by our tests."], "caution": "Some of these results are doubtful; see the notes after them.", "values": {"host_band_gap_eV": 8.15, "stable_charges": [1, 0, -1], "transition_levels": [{"charges": "+1/0", "above_valence_band_eV": 5.55, "below_conduction_band_eV": 2.6}, {"charges": "0/-1", "above_valence_band_eV": 6.13, "below_conduction_band_eV": 2.02}]}, "structure": {"cell": {"a": 5.678, "c": 14.707}, "sites": [["Ca", "3a", 0, 0, 0], ["Sn", "3b", 0, 0, 0.5], ["F", "18f", 0.0237, 0.4214, 0.2442]], "relaxed_in": "r²SCAN", "starting_structure": "a calculated one from the Materials Project"}, "ground_state": {"method": "r²SCAN", "program": "our DFT code", "energy_above_hull_meV_per_atom": 0, "magnetic_order": "none"}, "notes_on_the_results": {"notes": ["As the Fermi level rises through the gap, the defect's charge goes from +1 to 0, then −1. (+1/0) lies 5.55 eV above the valence-band top and 2.60 eV below the conduction-band bottom. (0/−1) lies 6.13 eV above the valence-band top and 2.02 eV below the conduction-band bottom.", "Counting from the valence-band top, the study from r²SCAN's energies, in the same gap, has (+1/0) at 5.43 eV; (0/−1) at 6.09 eV.", "At a charge of +1, its nearest Sn (at first 1.97 Å away) moves about 0.3 Å outwards, and its nearest Ca (at first 2.25 Å away) moves about 0.4 Å outwards. At a charge of 0, with one unpaired electron and 57% of the atoms' spin on one Sn, its nearest Sn (at first 1.97 Å away) moves about 0.1 Å inwards, and its nearest Ca (at first 2.25 Å away) moves about 0.15 Å outwards. At a charge of −1, its nearest Sn (at first 1.97 Å away) moves about 0.45 Å inwards, and its nearest Ca (at first 2.25 Å away) moves about 0.1 Å inwards.", "HSE06 often makes so wide a gap too narrow, by a few tenths of an eV or, in the widest, by over 2 eV, so levels may lie further from one edge or both than is given, and one just inside the true gap may be missed."]}, "run_times": {"this_property": ["Our DFT code, r²SCAN single point (8 atoms, 4×4×4 k-mesh): 5 s on 4 vCPUs (AMD EPYC).", "Our DFT code, HSE06 single point (8 atoms, 50 k-points): 15 s on 16 vCPUs (AMD EPYC).", "Our DFT code, r²SCAN single point with band energies (8 atoms, 5×5×5 k-mesh, bands at 4 k-points): 6 s on 4 vCPUs (AMD EPYC).", "Our DFT code, r²SCAN DFPT Γ-point phonons, permittivity and Born charges with their ground state (8 atoms, 4×4×4 k-mesh, further k-points of its own for the field's response): 10 s on 16 vCPUs (AMD EPYC).", "pydefect, finite-size charge corrections, 8 runs: 2 to 3 s each on 4 vCPUs, summing to 18 s.", "Its runs, timed or not, include those on the perfect crystal, and the semilocal search for the defect's structures."]}}